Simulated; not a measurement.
{"formula": "Ba(AsF6)2", "space_group": "P1", "property": "Seebeck coefficient against doping and temperature", "of": {"carriers": "holes"}, "method": {"name": "Boltzmann equation at a constant relaxation time, on HSE06's bands with spin–orbit coupling, as our own script fitted them to its levels and r²SCAN's", "program": "The DFT code and BoltzTraP2 26.3.1", "known_error": "In our only tests with gaps over 1 eV in r²SCAN, on three oxides and TiCoSb, whose gaps reach 2.2 eV, it fell short of all 14 measured coefficients, typically by a third. Our checks add no k-points between the lines that a note describes, so a value can occasionally be off by several times what they show, above all where many bands cross near an edge, as in a supercell."}, "notes": ["Each mass is that of one parabolic band with as many holes and the same conductivity or Seebeck coefficient.", "The values without an axis are for grains of all orientations side by side. In so low a symmetry the axes are the conductivity's principal ones, which are found anew at each doping and temperature.", "While one sign of carrier conducts, the coefficient depends on how the relaxation time changes with energy, and not on its length. The second set of values has scattering in proportion to the density of states, which in doped crystals missed measurements by more, nearly always falling short, and sometimes had the wrong sign.", "Doping only moves the Fermi level in the static crystal's bands, which is crude at 10²¹ per cm³. Phonon drag and polarons are left out, and whether the crystal can be so doped or so heated isn't calculated.", "The remaining notes are on the crystal's structure and ground state.", "The gap of a halide in r²SCAN+rVV10 is typically 25 to 35% too narrow, by our tests."], "caution": "Some of these results are doubtful; see the notes after them.", "values": {"net_doping_per_cm3": [1e+18, 1e+19, 1e+20, 1e+21], "seebeck_coefficient_microvolt_per_K": {"300 K": [825, 627, 428, 227], "600 K": [868, 670, 471, 272], "900 K": [900, 702, 503, 304]}, "seebeck_coefficient_with_scattering_by_density_of_states_microvolt_per_K": {"300 K": [835, 636, 438, 238], "600 K": [877, 678, 480, 280], "900 K": [913, 715, 516, 318]}, "seebeck_coefficient_by_axis_microvolt_per_K": {"best conducting": {"300 K": [821, 622, 424, 222], "600 K": [854, 655, 457, 256], "900 K": [880, 681, 483, 283]}, "second": {"300 K": [844, 646, 448, 251], "600 K": [926, 728, 529, 333], "900 K": [970, 771, 573, 375]}, "third": {"300 K": [853, 654, 456, 259], "600 K": [915, 717, 518, 320], "900 K": [932, 733, 535, 335]}}, "conductivity_over_relaxation_time_1e18_per_ohm_m_s": {"300 K": [0.00066, 0.0066, 0.065, 0.61], "600 K": [0.00035, 0.0035, 0.035, 0.34], "900 K": [0.00024, 0.0024, 0.024, 0.23]}, "conductivity_over_relaxation_time_by_axis_1e18_per_ohm_m_s": {"best conducting": {"300 K": [0.0017, 0.017, 0.17, 1.5], "600 K": [0.00084, 0.0084, 0.083, 0.79], "900 K": [0.00053, 0.0053, 0.052, 0.5]}, "second": {"300 K": [0.00017, 0.0017, 0.017, 0.16], "600 K": [0.00013, 0.0013, 0.013, 0.13], "900 K": [0.00012, 0.0012, 0.012, 0.12]}, "third": {"300 K": [0.00013, 0.0013, 0.013, 0.12], "600 K": [9.9e-05, 0.00099, 0.0098, 0.097], "900 K": [8.1e-05, 0.00081, 0.0081, 0.08]}}, "fermi_level_below_the_valence_band_top_eV": {"300 K": [-0.21, -0.15, -0.09, -0.03], "600 K": [-0.47, -0.35, -0.23, -0.11], "900 K": [-0.73, -0.55, -0.37, -0.19]}, "conductivity_mass_in_electron_masses": {"300 K": [43, 43, 43, 46], "600 K": [79, 79, 80, 84], "900 K": [120, 120, 120, 120]}, "seebeck_mass_in_electron_masses": {"300 K": [13, 13, 13, 12], "600 K": [9.1, 9.1, 9.1, 8.7], "900 K": [7.8, 7.8, 7.7, 7.6]}, "highest_power_factor_over_relaxation_time_1e10_W_per_m_K2_s": {"300 K": 3.1, "600 K": 2.5, "900 K": 2.2}, "doping_at_that_power_factor_per_cm3": {"300 K": 1e+21, "600 K": 1e+21, "900 K": 1e+21}, "seebeck_coefficient_at_that_power_factor_microvolt_per_K": {"300 K": 227, "600 K": 272, "900 K": 304}, "gap_of_these_bands_eV": 8.05}, "structure": {"cell": {"a": 4.907, "b": 5.307, "c": 9.556, "alpha": 76.6, "beta": 74.54, "gamma": 62.52}, "sites": [["Ba", "1a", 0, 0, 0], ["As", "1a", 0.4859, 0.5433, 0.2646], ["As", "1a", 0.9002, 0.6747, 0.7371], ["F", "1a", 0.0508, 0.512, 0.9065], ["F", "1a", 0.1001, 0.8836, 0.7138], ["F", "1a", 0.0845, 0.7476, 0.2861], ["F", "1a", 0.2105, 0.407, 0.652], ["F", "1a", 0.4546, 0.4612, 0.0965], ["F", "1a", 0.4509, 0.2412, 0.3538], ["F", "1a", 0.5191, 0.8523, 0.1496], ["F", "1a", 0.5228, 0.6446, 0.4104], ["F", "1a", 0.5892, 0.9331, 0.8489], ["F", "1a", 0.6913, 0.4653, 0.7942], ["F", "1a", 0.7356, 0.8453, 0.5885], ["F", "1a", 0.8889, 0.3548, 0.2093]], "relaxed_in": "r²SCAN+rVV10", "starting_structure": "a guess, made by putting other elements into another crystal's structure, and relaxing or resizing it with learned potentials"}, "ground_state": {"method": "r²SCAN+rVV10", "program": "dft", "energy_above_hull_meV_per_atom": 0, "magnetic_order": "none"}, "notes_on_the_results": {"notes": ["The holes are so heavy that they may hop rather than move in bands, which the calculation assumes.", "The bands are r²SCAN's, corrected by a fit to HSE06's own levels at 44 k-points. Near the edges the fit misses a point that is left out of it by about 1 meV, on average.", "The bands have a gap of 8.05 eV, against a gap of 6.45 eV in r²SCAN with spin–orbit coupling.", "Within 0.3 eV of their top, the valence bands have maxima at the zone-boundary point k = (0.5, 0, 0) (one valley), at the zone-boundary point k = (0.5, 0, 0.5) (one valley, 0.06 eV lower), at the zone-boundary point k = (0.5, 0, 0) (one valley, 0.11 eV lower), at a point near k = (0.26, 0.13, 0.44) (2 valleys, 0.17 eV lower) and further off at other points. Here k is in the reciprocal axes of the conventional cell. Valleys with a barrier of under 15 meV between them count as one. Where two bands cross, the interpolation can make the crossing look like a valley.", "The sums count the calculated bands' states within 1.2 eV of the band edges, with BoltzTraP2's limit on the Fermi function's argument (fd._FD_XMAX) set to 60. For the second set, our script finds the mean squared velocity at each energy in bins of 0.005 meV, on up to eight randomly shifted k-meshes.", "BoltzTraP2 interpolated the bands from 1,172 k-points that symmetry leaves distinct, and misses further points near the edges by about 1 meV. The crystal's lattice planes lie up to 9.1 Å apart, so each k-point near a band edge was put on a line of 16 across the zone, at right angles to those planes. As a check, the sums were repeated with lines of half as many, and with a Fourier series that is smoother from one line to the next, each time with other random shifts. That changes the given tables of Seebeck coefficients and conductivities by 2% or less, with a coefficient's size taken as at least 86 μV/K and at most 500.", "The highest power factor is sought among the dopings of 10¹⁷ to 10²¹ per cm³ that give the coefficient the carriers' own sign, and leave the Fermi level within 0.5 eV of the gap. At 300, 600 and 900 K it is still rising at one of those limits."]}, "run_times": {"this_property": ["r²SCAN single point (15 atoms, 60 k-points): 22 s on 4 vCPUs (AMD EPYC).", "r²SCAN single point (15 atoms, 192 k-points): 12 s on 16 vCPUs (AMD EPYC).", "r²SCAN single point with band energies, 2 runs (15 atoms, 60 k-points): 9 s (bands at 52 k-points) and 17 s (bands at 176 k-points) on 16 vCPUs (AMD EPYC).", "r²SCAN+SOC single point with band energies, 4 runs (15 atoms, 60 k-points): from 24 s (bands at 14 k-points) to 64 s (bands at 100 k-points) on 16 vCPUs (Intel Xeon), summing to 2.9 min.", "Gaussian-process model of a hybrid's correction to the bands, 3 runs: 1 to 2 s each on 4 vCPUs (AMD EPYC), summing to 4 s.", "HSE06+SOC single point with band energies, 2 runs (15 atoms, 24 k-points, light settings): 3.4 min (bands at 12 k-points) and 4.1 min (bands at 18 k-points) on 16 vCPUs (Intel Xeon).", "r²SCAN+SOC single point with band energies, 9 runs (15 atoms, 60 k-points): from 85 s to 4.2 min (both of those: bands at 112 k-points) on 16 vCPUs (Intel Xeon), summing to 18 min.", "BoltzTraP2, band interpolation and Boltzmann transport, 3 runs (15 atoms, 38 bands): from 2.3 min (1,172 irreducible k-points) to 2.6 min (588 irreducible k-points) on 4 vCPUs (AMD EPYC), summing to 7.3 min.", "BoltzTraP2, band interpolation and search for valleys (15 atoms, 38 bands, 171 irreducible k-points): 4 s on 4 vCPUs (AMD EPYC).", "Together these used 8.2 vCPU-hours."]}}